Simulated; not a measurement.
{"formula": "V0.25Nb1.75O5", "space_group": "C2/c", "property": "random alloy", "of": {"alloy": "(V1-xNbx)2O5", "x": 0.875}, "method": {"name": "r²SCAN on a special quasirandom cell of 112 atoms, at 0 K and without the entropy of mixing; the gap is HSE06's without spin–orbit coupling, self-consistent on one k-point, plus what a dense mesh adds in the end members, and with degenerate band edges averaged", "program": "The DFT code, and icet 4.0 for the arrangement", "known_error": "In our tests on 25 oxides of early transition metals to which it gave 2 to 4 eV, HSE06 missed the measured gap, mostly an edge of absorption, by 0.4 eV on average, and was usually too wide."}, "notes": ["In our tests two codes' mixing energies differed by up to 1.3 meV per atom, which here would be 0.04 eV in the interaction parameter.", "The cell holds only 4 V atoms, so it is a rough stand-in for a random alloy.", "The formation energy is relative to bcc Nb, bcc V and O₂ molecules.", "Coordinates of k are in the reciprocal axes of the conventional cell."], "caution": "Some of these results are doubtful; see the notes after them.", "values": {"band_gap_eV": 3.6, "band_gap_with_spin_orbit_eV": 3.6, "gap_type": null, "bowing_at_this_x_eV": null, "end_members_gaps_in_this_structure_eV": {"V2O5": 2.64, "Nb2O5": 4.07}, "mixing_energy_meV_per_atom": 6.0, "interaction_parameter_eV_per_shared_site": 0.192, "formation_energy_eV_per_atom": -2.825, "density_g_per_cm3": 5.11, "volume_Å3_per_atom": 11.86, "volume_above_vegards_law_percent": 0.3}, "structure": {"cell": {"a": 12.675, "b": 4.865, "c": 5.561, "beta": 104.49}, "sites": [[{"V": 0.125, "Nb": 0.875}, "8f", 0.1403, 0.242, 0.2488], ["O", "4e", 0, 0.107, 0.25], ["O", "8f", 0.1098, 0.4441, 0.9742], ["O", "8f", 0.2053, 0.0693, 0.6291]], "relaxed_in": "r²SCAN", "starting_structure": "one between the relaxed V2O5 and Nb2O5, both begun in the structure of V2O5, which is a calculated one from the Materials Project"}, "ground_state": {"method": "r²SCAN", "program": "dft", "energy_above_hull_meV_per_atom": 21}, "notes_on_the_results": {"notes": ["The conduction bottom has only 50% of its weight near k = (0.75, 0, −0.37), unlike an end member's, so the gap counts as neither direct nor indirect. It may be narrower in a larger cell.", "The bowing has no value, since a band edge is unlike the end members'. Taken as they stand, the gaps would give 2.74 eV.", "That figure is of the gap from Γ to near k = (0.75, 0, −0.37), which is 2.71 eV in V2O5 and 4.07 in Nb2O5.", "Among measured and predicted phases the hull is of Nb2O5 (C2/c) and NbVO5 (Pnma), and lies 15 meV per atom below the end members in this structure, from which the mixing energy is taken.", "The structure is the supercell's average, in V2O5's symmetry, and the atoms lie up to 0.15 Å from its sites. A learned potential took the relaxation's first steps, and DFT finished it."]}, "run_times": {"this_property": ["The learned potential PET-OMat, first guess at the structure, which DFT may not use (14 atoms): 9 s on 4 vCPUs (AMD EPYC).", "r²SCAN single point, 2 runs (14 atoms): 13 s (280 k-points) and 14 s (64 k-points, spin-polarised) on 4 vCPUs (AMD EPYC).", "r²SCAN relaxation (14 atoms, 64 k-points, 7 steps): 11 s on 4 vCPUs (AMD EPYC).", "r²SCAN single point with band energies (14 atoms, 64 k-points, bands at 149 k-points): 7 s on 16 vCPUs (AMD EPYC).", "r²SCAN single point with band energies, 2 runs (14 atoms, 64 k-points): 7 s (bands at 20 k-points) and 8 s (bands at 27 k-points) on 4 vCPUs (AMD EPYC).", "The learned potential PET-MAD, first guess at the structure, which DFT may not use (14 atoms): 10 s on 4 vCPUs (AMD EPYC).", "r²SCAN single point, 4 runs (14 atoms): from 10 s (64 k-points) to 16 s (240 k-points) on 4 vCPUs (AMD EPYC), summing to 49 s.", "r²SCAN relaxation, 2 runs (6 steps): 7 s (14 atoms, 60 k-points) and 64 s (112 atoms, 2×2×2 k-mesh) on 16 vCPUs (AMD EPYC).", "r²SCAN single point with band energies, 2 runs: 7 s (14 atoms, 60 k-points, bands at 135 k-points) and 43 s (112 atoms, 1 k-point, bands at 11 k-points) on 16 vCPUs (AMD EPYC).", "r²SCAN single point with band energies, 4 runs (14 atoms): from 7 s (8 k-points, bands at 8 k-points) to 10 s (60 k-points, bands at 42 k-points) on 4 vCPUs (AMD EPYC), summing to 33 s.", "The learned potential PET-MAD, relaxations of the shaken end members, with the choice of their supercell (112 atoms): 56 s on 4 vCPUs (AMD EPYC).", "HSE06 single point with band energies, 4 runs (14 atoms, bands at 8 k-points): from 15 s (36 k-points) to 24 s (8 k-points) on 16 vCPUs (AMD EPYC), summing to 71 s.", "icet and the learned potential PET-MAD, search for a special quasirandom structure, and its relaxation to start DFT from (112 atoms): 1.9 min on 4 vCPUs (AMD EPYC).", "r²SCAN+SOC single point with band energies, 2 runs (14 atoms, 8 k-points, bands at 8 k-points): 14 to 17 s each on 4 vCPUs (AMD EPYC).", "HSE06 single point with unfolded bands (112 atoms, 1 k-point, bands at 8 k-points): 45 min on 16 vCPUs (AMD EPYC).", "Together these used 13 vCPU-hours.", "Its runs, timed or not, include those on its pure end members."]}}